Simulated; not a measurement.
{"formula": "U2Ta6O19", "space_group": "Cmcm", "property": "effective masses", "method": {"name": "r²SCAN+U without spin–orbit coupling or phonons, as the bare bands' conductivity masses, averaged over each edge's carriers at 300 K", "program": "The DFT code and BoltzTraP2 26.3.1"}, "notes": ["A carrier's mass is the harmonic mean over directions.", "The distance to the next band is the least at one k-point, among the states within 0.1 eV of the edge.", "A density-of-states mass is that of one band with both spins which would hold as many carriers.", "The moments are held in their order, which a real crystal may have lost at 300 K. Another order, even of nearly the same energy, can halve or double a heavy mass.", "Values are capped at 50 mₑ. A heavier mass is only rough, and the interpolation's noise can make it far too light.", "These masses can depend strongly on the U, and with the same U two codes differed by a quarter in one of our tests. Real carriers in such a crystal may hop as small polarons, which are left out.", "In reality an actinide's 5f bands are much changed by spin–orbit coupling and by correlation, which are left out, so the figures for any edge that is made of them are only a rough guide.", "Coordinates of k are in the reciprocal axes of the conventional cell.", "The remaining notes are on the crystal's structure and ground state.", "The ground state's moments on uranium are the spins alone, without the orbital moments that spin–orbit coupling brings. The real moments on uranium, and their order, may be quite different, or they may vanish.", "An order of f orbitals can distort a crystal far more here than it really does.", "In our tests on UO₂, CeO₂ and CeF₃, the gap in r²SCAN+U was about 1 to 3 eV too narrow (against the measured gaps in Chen and Kaltsoyannis, J. Phys. Chem. C 126, 11426, 2022; Lukens et al., Chemical Science, 2023; and Itoh et al., Journal of Luminescence, 2009).", "With spin–orbit coupling a gap in r²SCAN+U is usually too narrow, so it needn't be nearer the real one than the gap without.", "r²SCAN+U can choose the wrong magnetic order, or give one to a crystal that really has none."], "caution": "Some of these results are doubtful; see the notes after them.", "values": {"electron_mass_mₑ": 3.0, "electron_masses_by_direction_mₑ": {"along b": 2.6, "along a": 2.8, "along c": 3.7}, "electron_density_of_states_mass_mₑ": 2.8, "effective_density_of_conduction_states_at_300_K_per_cm3": 1.2e+20, "conduction_bottom_at": "zone-boundary point k = (0.5, 0.5, 0)", "distance_to_the_next_conduction_band_of_its_spin_eV": 0.0, "distance_to_the_conduction_bottom_of_the_other_spin_eV": 0.11, "hole_mass_mₑ": 31, "hole_masses_by_direction_mₑ": {"along b": 20, "along c": 34, "along a": "over 50"}, "hole_density_of_states_mass_mₑ": 10, "effective_density_of_valence_states_at_300_K_per_cm3": 7.9e+20, "valence_top_at": "Γ", "distance_to_the_next_valence_band_of_its_spin_eV": 0.0, "distance_to_the_valence_top_of_the_other_spin_eV": 2.19}, "structure": {"cell": {"a": 10.651, "b": 6.525, "c": 19.944}, "sites": [["U", "8e", 0.1686, 0, 0], ["Ta", "8f", 0, 0.1682, 0.1558], ["Ta", "16h", 0.1804, 0.3219, 0.6555], ["O", "4c", 0, 0.1114, 0.25], ["O", "8f", 0, 0.1319, 0.0539], ["O", "8f", 0, 0.297, 0.6582], ["O", "8g", 0.2067, 0.6956, 0.25], ["O", "16h", 0.131, 0.3731, 0.1546], ["O", "16h", 0.1592, 0.0066, 0.6446], ["O", "16h", 0.1923, 0.3091, 0.5562]], "relaxed_in": "r²SCAN+U (U = 1 eV on uranium)", "starting_structure": "a measured one from the Crystallography Open Database"}, "ground_state": {"method": "r²SCAN+U", "program": "dft", "energy_above_hull_meV_per_atom": 0, "magnetic_order": "ferromagnetic", "kind_of_order_is_decided_in_this_method": false}, "notes_on_the_results": {"notes": ["Holes, whose edge lies at Γ: 20.5 mₑ along b, 33.8 along c and 53 along a, with a harmonic mean of 30.9. Their density-of-states mass, that of one band with both spins which would hold as many carriers as all their valleys do, is 9.97 mₑ. At the edge's own wavevector, the next band of its spin lies 0.02 eV lower. Among the states within 0.1 eV of the edge, that vertical distance falls to zero. The other spin's edge lies about 2.19 eV lower.", "A check of the slopes at some points suggests that the interpolation makes the holes about 8% too heavy.", "The remaining notes are on the crystal's structure and ground state.", "The crystal's relaxation began in space group P6_3/mcm with 54 atoms in the primitive cell, and didn't keep that symmetry.", "One structure of this formula that might lie lower, U₂Ta₆O₁₉ (from the Materials Project, space group P6_3/mcm, with 54 atoms in its primitive cell), went uncalculated, so the energy above the hull may be too low.", "The magnetic order is undecided, since the lowest states are too close to rank with confidence.", "The ground state's band edges weren't searched for again with spin–orbit coupling, so its gap with that may be too wide."], "on_the_method": {"known_error": "We have no test on magnets or on bands as narrow as its holes', whose masses depend strongly on the functional and the U, and whose real carriers often hop as small polarons."}}, "run_times": {"this_property": ["r²SCAN+U single point with band energies, 8 runs (54 atoms, 60 k-points, spin-polarised): from 6.8 min (bands at 32 k-points) to 27 min (bands at 221 k-points) on 16 vCPUs (AMD EPYC), summing to 2.3 h.", "BoltzTraP2, band interpolation and Boltzmann transport (54 atoms, 20 bands, 530 irreducible k-points): 26 s on 4 vCPUs (AMD EPYC).", "Together these used 36 vCPU-hours."]}}